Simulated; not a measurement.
{"material": "amorphous Si₈₂H₁₈ at 2.341 g/cm³", "nominal_atomic_percent": {"H": 18.0, "Si": 82.0}, "how_its_cells_were_made": "Learned potentials (NEPs) cooled 6 melts of about 111 atoms (starting temperature 1900 to 2100 K) at 4.2 to 290 K/ps, at the stated density. Of several coolings of each, the amorphous one of lowest energy was annealed by the learned potential PET-MAD. The amorphous ones were 6 from NEP89. VASP, in r²SCAN+rVV10 without spin, then relaxed each glass's atoms at 0 K. Springs hindered gas molecules from forming while it was hot. The density is an input. So fast a quench leaves far more dangling bonds than a real film has, and the composition may really crystallise or unmix.", "cell": "Number 1 of 6. One cell's values scatter about the glass's.", "atoms_in_the_cell": {"H": 20, "Si": 92}, "structure": {"method": "A learned potential's quench, last relaxed in r²SCAN+rVV10 by our DFT code.", "cubic_cell_side_angstrom": 12.27, "positions_angstrom": {"H": [[11.1, 10.0, 2.04], [9.63, 6.07, 10.8], [0.53, 10.13, 3.23], [9.86, 12.24, 0.31], [9.59, 0.3, 2.37], [0.36, 9.77, 11.91], [11.13, 5.96, 0.58], [11.52, 10.56, 4.97], [2.16, 10.08, 10.51], [11.93, 1.24, 1.07], [0.97, 4.93, 0.98], [2.31, 11.47, 7.33], [11.74, 11.2, 0.73], [11.37, 4.18, 10.58], [2.01, 3.68, 9.89], [1.94, 2.42, 11.64], [0.88, 5.3, 10.81], [9.01, 6.19, 0.41], [0.13, 3.03, 12.14], [12.15, 12.08, 2.98]], "Si": [[11.01, 11.85, 9.95], [4.49, 4.6, 11.83], [2.25, 1.05, 11.17], [9.33, 11.25, 11.59], [8.64, 10.5, 4.6], [9.1, 9.01, 0.04], [10.19, 4.8, 4.16], [9.49, 8.4, 4.08], [3.05, 3.88, 5.83], [3.07, 6.17, 3.03], [7.48, 0.67, 6.61], [7.4, 6.54, 5.95], [8.15, 4.99, 0.37], [4.99, 2.37, 0.19], [8.45, 6.32, 3.9], [10.72, 11.58, 5.74], [9.25, 6.7, 7.3], [2.51, 9.04, 5.55], [5.69, 1.6, 5.59], [4.24, 8.03, 9.8], [10.06, 3.54, 10.24], [6.83, 3.66, 5.49], [2.99, 8.14, 11.8], [11.81, 7.72, 9.64], [0.06, 1.83, 7.96], [0.86, 6.84, 2.92], [8.44, 10.17, 8.43], [4.43, 10.12, 8.69], [5.62, 10.52, 12.15], [0.35, 2.52, 4.25], [7.28, 11.81, 0.8], [11.83, 8.86, 7.62], [3.56, 9.7, 2.99], [5.21, 10.05, 6.48], [7.05, 5.64, 2.24], [3.92, 6.48, 0.88], [6.39, 7.25, 10.13], [2.13, 2.55, 2.67], [3.86, 1.16, 1.92], [0.92, 0.26, 9.51], [10.29, 1.58, 9.05], [8.02, 1.6, 8.66], [3.64, 4.02, 3.61], [0.52, 3.53, 1.2], [3.54, 10.08, 0.72], [6.85, 8.55, 12.03], [3.94, 5.7, 6.84], [2.39, 12.03, 0.8], [4.6, 2.77, 8.84], [0.8, 4.3, 5.73], [2.44, 0.14, 6.16], [11.86, 7.17, 1.05], [9.85, 4.52, 7.99], [8.25, 7.96, 8.96], [7.27, 1.85, 0.34], [5.78, 9.0, 3.23], [4.42, 1.24, 10.51], [10.39, 8.71, 1.96], [10.91, 3.19, 2.65], [0.71, 5.76, 9.4], [7.77, 11.88, 9.89], [12.02, 6.07, 4.78], [3.78, 1.93, 6.83], [0.27, 0.87, 5.85], [7.38, 10.67, 6.51], [9.31, 3.01, 0.13], [3.3, 4.41, 9.82], [9.38, 1.25, 5.42], [6.16, 5.05, 7.2], [9.3, 1.55, 3.14], [7.09, 2.09, 2.62], [3.8, 7.17, 5.03], [2.81, 6.6, 8.65], [5.55, 0.53, 3.49], [1.8, 8.77, 7.71], [3.78, 11.01, 4.91], [5.53, 11.53, 10.12], [0.2, 12.2, 1.53], [5.98, 3.99, 3.37], [10.84, 7.7, 5.9], [5.92, 7.46, 1.52], [10.62, 10.76, 7.93], [12.2, 4.17, 7.86], [0.67, 8.35, 11.58], [6.79, 3.64, 8.98], [1.4, 8.98, 3.57], [2.21, 10.61, 9.1], [7.0, 11.0, 3.0], [9.23, 3.53, 5.92], [6.59, 5.06, 10.88], [5.86, 8.13, 5.35], [9.77, 7.54, 10.61]]}}, "density": {"method": "It's an input.", "g_per_cm3": 2.34}, "pressure": {"method": "The static pressure at that density, in r²SCAN+rVV10 by our DFT code.", "known_error": "It was within 1.5 GPa of VASP's in 19 films. It depends on the quench, and isn't a prediction of a deposited film's stress.", "gpa": 5.3}, "thermal_conductivity": {"method": "Calculated by the harmonic theory of Allen and Feldman, in r²SCAN+rVV10 without spin, by our plane-wave PAW DFT code. That relaxed the cell's atoms again at its volume, to 0.003 eV/Å, and found its force constants by perturbation theory, at 500 eV and the k-point (¼, ¼, ¼). They were interpolated to 4×4×4 wavevectors. The long-ranged forces of the Born charges are left out in this cell, where the filled and empty levels at that k-point, which may be a defect's, lie within 0.5 eV, and the levels there are smeared by 0.05 eV. A mode's diffusivity sums its couplings to the others by the heat flux, and we gave that sum's delta function a Gaussian's standard deviation of 1.2 meV, which is four spacings of the lower half of the modes. The modes have Bose–Einstein statistics, and the structure is frozen at every temperature. Anharmonicity, the long free paths of sound waves, any electrons' heat and a film's interfaces are left out.", "known_error": "It failed its check, and can read far too low. For 17 films of silicon nitride, silicon and carbon at room temperature, it gave a median 0.7 of the measured value, and 0.4 to 1.0 for eight in ten. It told them apart no better than one constant does. Hydrogenated silicon came out at a third of the measured value, and a bulk diamond-like carbon at under a tenth. Three carbon films read 0.8 to 1.5 at room temperature, and 0.4 to 0.9 at 100 K.", "at_300_k_w_per_m_k": 0.672, "along_x_y_and_z_at_300_k_w_per_m_k": [0.655, 0.687, 0.675], "by_temperature_w_per_m_k": {"100 K": 0.406, "150 K": 0.526, "200 K": 0.599, "250 K": 0.643, "300 K": 0.672, "400 K": 0.705, "500 K": 0.722, "600 K": 0.732}}, "run_times": ["r²SCAN+rVV10 relaxation, perturbation theory and Allen–Feldman sums in our DFT code (112 atoms): 1,591 s on 16 vCPUs (AMD EPYC)."]}